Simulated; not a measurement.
{"title": "Co-reactant's ligand exchange, on α-cristobalite SiO₂(101) with 4.9 single silanols per nm²: first ZrCl₄ binds at O–H and loses Cl as HCl; and in this step N₂H₄ replaces the grafted group's Cl with NHNH₂, releasing HCl", "sort": "co-reactant's ligand exchange", "process": "Steps of this sort occur in a co-reactant's half-cycle of atomic layer deposition. These molecules and this surface are one of many combinations that were calculated for comparison, and need not be a working process.", "equation": "O–ZrCl₃* + N₂H₄ → O–ZrCl₂(NHNH₂)* + HCl", "notation": "A star marks what is bound to the surface. The atoms before a grafted atom count the surface's hydrogens that its ligands have taken, and it may be bonded to more.", "surface": "α-cristobalite SiO₂(101) with 4.9 single silanols per nm², carrying the product of O–H* + ZrCl₄ → O–ZrCl₃* + HCl. Its Zr atom is bonded to one O and one OH of the face's own", "molecules": ["ZrCl₄, zirconium tetrachloride", "N₂H₄, hydrazine", "HCl, hydrogen chloride"], "series": [{"series": "on several surfaces: first ZrCl₄ binds at X–H and loses Cl as HCl; and in this step N₂H₄ replaces the grafted group's Cl with NHNH₂, releasing HCl", "what_changes": "the surface", "here": "α-cristobalite SiO₂(101) with 4.9 single silanols per nm²"}, {"series": "on α-cristobalite SiO₂(101) with 4.9 single silanols per nm²: first MCl₄ binds at O–H and loses Cl as HCl; and in this step N₂H₄ replaces the grafted group's Cl with NHNH₂, releasing HCl", "what_changes": "the central atom M", "here": "Zr"}, {"series": "on α-cristobalite SiO₂(101) with 4.9 single silanols per nm²: first ZrL₄ binds at O–H and loses L as HL; and in this step N₂H₄ replaces the grafted group's L with NHNH₂, releasing HL", "what_changes": "the ligand L", "here": "Cl"}, {"series": "on α-cristobalite SiO₂(101) with 4.9 single silanols per nm²: first ZrCl₄ binds at O–H and loses Cl as HCl; and in this step HY replaces the grafted group's Cl with Y, releasing HCl", "what_changes": "the molecule HY", "here": "N₂H₄"}], "method": {"slab": "The slab was cut from the bulk crystal, with two sheets of tetrahedra. Its lowest layers are held at the bulk's places, and their cut bonds are capped with H. Its top was annealed with the learned potential PET-MAD-S 1.6, and r²SCAN+rVV10 then chose among several forms. The cell has r²SCAN+rVV10's own lattice constants. For this record DFT relaxed all but the 40 held atoms of the slab's 115 (ZrSi₃₂H₁₅O₆₄Cl₃), in a periodic cell of 12.86 by 12.86 Å at 99° (1.63 nm²) that is 25 Å high. Any DFT that went into making the slab beforehand, as for its lattice constants, was done in our DFT code, another plane-wave PAW code.", "dft": "Plane-wave PAW DFT in VASP 6.6.1, with a cutoff of 500 eV, the Γ point alone, Gaussian smearing of 0.01 eV and a dipole correction. Each gas is one molecule in a box, at the same cutoff. The PAW datasets are VASP's Cl_h, H_GW, N_GW_new, O_GW_new, Si and Zr_sv_GW, whose projectors are applied in real space on slabs. Structures were converged on r²SCAN+rVV10's own forces, to 0.03 eV/Å unless a doubt says otherwise, by our optimiser, in which a learned potential only chooses the next point, or for some of this step's minima by a preconditioned L-BFGS on DFT's forces alone. Each energy is then a single point from a fresh start, with its total moment held at a whole number. Where a closed shell on a slab had orbitals that polarise easily, or a narrow gap, a start with opposed moments was tried too, and a triplet if that won, if the gap was narrow or, in r²SCAN+rVV10, if one atom had filled and empty levels close together. A molecule with a small gap was tried at other total moments. Other methods began from r²SCAN+rVV10's moments, and on a slab kept an open shell's total. The lowest state is given, and that search can miss a lower one. The values in HSE06-D3(BJ), rev-vdW-DF2 and RPBE are such single points on r²SCAN+rVV10's structures, and not those methods' own minima or saddles. RPBE has no dispersion term, so can put a state that dispersion binds, as it does a large adsorbed molecule, far too high. Short launches in RPBE start each run, seed its spins, and print the charges of r²SCAN+rVV10's orbitals, which they then hold still. Their energies and forces, of which VASP can warn, aren't used.", "search": "Paths were searched with the potential PET-MAD (PET-MAD-S 1.6, learned from r²SCAN without spin), with D3(BJ) added. From 8 choices of reacting atoms it relaxed 222 poses with the bonds half made, tried to climb from 33 of them to saddles, and drove the bonds from 20 other starts, and found 9 paths, repeats included. The choices were of these sorts: at the grafted Zr, with the molecule's hydrogen going straight to the Cl; at the grafted Zr, with the molecule's proton passed on by an OH bonded to one Si; at the grafted Zr, with the molecule's proton passed on by an OH bonded to one Si and one Zr. A second learned potential made 169 further searches for saddles and relaxed 200 poses of the adsorbed gas. The path that is given began as the second potential's proposal. 3 of the lowest paths were then tried in DFT. The record gives one that runs downhill from the gas if there is one, and otherwise the lowest, preferring those without side reactions. Each saddle has a negative curvature in DFT, and was followed down on both sides. A lower path, or another reaction altogether, may exist. Any barrier between the gas and the path's start wasn't searched for in DFT.", "zero_point_terms": "They are harmonic, from the vibrations of 16 atoms at and around the reacting bonds, with all the others held. Each is for r²SCAN+rVV10's own states, and needn't suit a method whose value is between others. DFT's are from central differences of 0.03 Å, which soften the turning of an X–H, so that a free H₂'s or HF's reads up to about 200i cm⁻¹. "}, "known_errors": ["This sort of step missed our check against measurements. Against 4 measured apparent activation energies, of silanes with silica's OH and of water with Al–CH₃, with zero-point terms added, r²SCAN+rVV10 was off by 0.27 eV on average (31% of their mean size), and too low in 2. On the same structures the error was 0.26 eV (30%) in HSE06-D3(BJ), 0.28 eV (33%) in rev-vdW-DF2, 0.48 eV (56%) in RPBE. Of 5 differences over 0.3 eV between those cases, r²SCAN+rVV10 had the right sign in 3, and was off by 0.45 eV (55%) on average. One reference was measured in supercritical CO₂, and one is our slope through two measured rates. No barrier of a metal precursor, or on a nitride, was checked. As a rough test of energies, one molecule's ligand exchanges in r²SCAN+rVV10 released this share of a whole cycle's measured heat, which includes the film's condensation: 72% for Al₂O₃. These checks, and any counts of repeated searches, are from calculations in our DFT code, another code. On our DFT code's structures for 81 cases, VASP's barriers and energies differed from that code's by a mean 0.016 eV in r²SCAN+rVV10 (1.4% of their mean size), by 0.009 eV or less in HSE06-D3(BJ) and RPBE (under 1%), and by 0.031 eV in rev-vdW-DF2 (3%). In the 38 quickest of 64 cases that were repeated whole, r²SCAN+rVV10's values differed by a median 0.013 eV (1%). But three of those searches ended with another path or site, and had values up to fourfold, or 1.5 eV, apart.", "In 97 random steps of this kind, searched with one potential, a second search with twice the tries found a path more than 0.1 eV lower, or one with no barrier, in 16, where barriers averaged 0.9 eV. Three slower ones hadn't ended, and neither search can find a mechanism that wasn't among its routes.", "In our DFT code, a finer k-mesh moved barriers and reaction energies by under 0.01 eV on average (under 1%), and by 0.17 eV at most.", "Energies are electronic ones, extrapolated to no smearing, with no zero-point, thermal or entropy terms and no spin–orbit coupling. They hold for this slab and coverage, and the slab's size wasn't varied for this case."], "doubts": ["Some of these results are doubtful; see the notes after them."], "reacting_bonds": {"site_and_mechanism": "at the grafted Zr, with the molecule's proton passed on by an OH bonded to one Si", "bonds_to_form": ["Zr112–N116", "H118–O105", "H109–Cl115"], "bonds_to_break": ["N116–H118", "O105–H109"], "bonds_free_to_break_or_stay": ["Zr112–Cl115"]}, "outcome": "One saddle was found on the path. The path's largest rise is from the adsorbed complex to the products apart.", "values": [{"quantity": "barrier", "definition": "The energy of the saddle less that of the adsorbed complex. The path itself starts 0.15 eV above the latter, and no barrier between those two was calculated.", "eV": {"r²SCAN+rVV10": 1.51, "HSE06-D3(BJ)": 1.54, "rev-vdW-DF2": 1.48, "RPBE": 1.54}, "agreement": "The slab's 3 methods with dispersion span 0.06 eV, or 4% of r²SCAN+rVV10's value.", "zero_point_term_to_add_eV": {"r²SCAN+rVV10": -0.18}}, {"quantity": "saddle's energy from the gas", "definition": "The energy of the saddle less that of the reactants apart. It's negative where the saddle lies below the gas's level.", "eV": {"r²SCAN+rVV10": 0.06, "HSE06-D3(BJ)": 0.18, "rev-vdW-DF2": 0.13, "RPBE": 0.85}, "agreement": "The slab's 3 methods with dispersion agree on the sign, and span 0.12 eV. RPBE, without dispersion, has the same sign as r²SCAN+rVV10.", "zero_point_term_to_add_eV": {"r²SCAN+rVV10": -0.09}}, {"quantity": "reverse barrier", "definition": "The energy of the saddle less that of the path's end.", "eV": {"r²SCAN+rVV10": 0.04, "HSE06-D3(BJ)": 0.05, "rev-vdW-DF2": 0.07, "RPBE": 0.09}, "agreement": "The slab's 3 methods with dispersion span 0.03 eV.", "zero_point_term_to_add_eV": {"r²SCAN+rVV10": 0.0}}, {"quantity": "largest rise", "definition": "Each method's own largest rise from one state to a later one, between the reactants and the products, among the states that it calculated. In r²SCAN+rVV10 it's from the adsorbed complex to the products apart.", "eV": {"r²SCAN+rVV10": 2.1, "HSE06-D3(BJ)": 2.01, "rev-vdW-DF2": 1.98, "RPBE": 1.54}, "agreement": "The slab's 3 methods with dispersion span 0.12 eV, or 6% of r²SCAN+rVV10's value.", "zero_point_term_to_add_eV": {"r²SCAN+rVV10": -0.23}}, {"quantity": "adsorption energy", "definition": "The energy of the adsorbed complex less that of the reactants apart. It's negative where the gas binds, before it reacts. Only places near the reacting sites were searched.", "eV": {"r²SCAN+rVV10": -1.45, "HSE06-D3(BJ)": -1.35, "rev-vdW-DF2": -1.35, "RPBE": -0.69}, "agreement": "The slab's 3 methods with dispersion agree on the sign, and span 0.10 eV, or 7% of r²SCAN+rVV10's value. RPBE, without dispersion, has the same sign as r²SCAN+rVV10.", "zero_point_term_to_add_eV": {"r²SCAN+rVV10": 0.1}}, {"quantity": "reaction energy", "definition": "The energy of the products apart less that of the reactants apart. It's negative where the step releases energy. The surface after was relaxed from this path's end, and may not be in its lowest form.", "eV": {"r²SCAN+rVV10": 0.65, "HSE06-D3(BJ)": 0.66, "rev-vdW-DF2": 0.63, "RPBE": 0.67}, "agreement": "The slab's 3 methods with dispersion agree on the sign, and span 0.03 eV, or 5% of r²SCAN+rVV10's value. RPBE, without dispersion, has the same sign as r²SCAN+rVV10.", "zero_point_term_to_add_eV": {"r²SCAN+rVV10": -0.14}}, {"quantity": "reaction energy to the lowest product found", "definition": "The same equation's energy, to the lowest product of a separate search over sites and conformers, which a learned potential proposed and DFT relaxed. No path to that product was calculated. This case's series take this value. Its route or site, before it relaxed: at the grafted Zr, with the molecule's hydrogen going straight to the Cl. In it Zr112 is bonded to O98, N116, N117, O104, Cl115 and Cl114; N116 is bonded to H119, N117 and Zr112.", "eV": {"r²SCAN+rVV10": 0.23, "HSE06-D3(BJ)": 0.26, "rev-vdW-DF2": 0.23, "RPBE": 0.43}, "agreement": "The slab's 3 methods with dispersion agree on the sign, and span 0.03 eV, or 13% of r²SCAN+rVV10's value. RPBE, without dispersion, has the same sign as r²SCAN+rVV10."}, {"quantity": "reaction energy before anything leaves", "definition": "The energy of the path's end less that of the reactants apart.", "eV": {"r²SCAN+rVV10": 0.02, "HSE06-D3(BJ)": 0.14, "rev-vdW-DF2": 0.06, "RPBE": 0.76}, "agreement": "The slab's 3 methods with dispersion agree on the sign, and span 0.12 eV.", "zero_point_term_to_add_eV": {"r²SCAN+rVV10": -0.09}}, {"quantity": "desorption energy of what leaves", "definition": "The energy of the products apart less that of the path's end. It includes the surface's relaxation afterwards, and no barrier to it was searched for.", "eV": {"r²SCAN+rVV10": 0.63, "HSE06-D3(BJ)": 0.52, "rev-vdW-DF2": 0.57, "RPBE": -0.09}, "agreement": "The slab's 3 methods with dispersion agree on the sign, and span 0.11 eV, or 17% of r²SCAN+rVV10's value. RPBE, without dispersion, has the opposite sign to r²SCAN+rVV10.", "zero_point_term_to_add_eV": {"r²SCAN+rVV10": -0.05}}], "rate_constants": {"about": "log₁₀ of rates in s⁻¹ over one saddle at one site, by harmonic transition-state theory. Each takes its method's energies, and r²SCAN+rVV10's quantum vibrations of the atoms that the zero-point terms cover, with those under 50 cm⁻¹ raised to that. The spread is that of the methods with dispersion. It isn't the whole error, since tunnelling, other paths, anharmonic motion and the other atoms' entropy are left out. None is given where a barrier is too low for the theory, or from a molecule that the method binds by under 3kT. They haven't been checked against measurements, and aren't rates of growth or etching.", "tables": [{"of": "From the gas over the saddle. It's for a free site and an ideal gas at 1 Torr, and holds while adsorbed molecules mostly desorb again. None is given where they would mostly fill the site. The products lie above this saddle, so the whole step can be far slower.", "rates": [{"celsius": 300, "log10_per_second": {"r²SCAN+rVV10": 1.0, "HSE06-D3(BJ)": -0.1, "rev-vdW-DF2": 0.4, "RPBE": -5.9}, "spread_in_decades": 1.1}, {"celsius": 400, "log10_per_second": {"r²SCAN+rVV10": 1.1, "HSE06-D3(BJ)": 0.1, "rev-vdW-DF2": 0.5, "RPBE": -4.8}, "spread_in_decades": 1.0}]}, {"of": "From the adsorbed complex over the saddle. The molecule can desorb instead, so this doesn't rank gases by how readily they react. The products lie above this saddle, so the whole step can be far slower.", "rates": [{"celsius": 100, "log10_per_second": {"r²SCAN+rVV10": -5.2, "HSE06-D3(BJ)": -5.6, "rev-vdW-DF2": -4.9, "RPBE": -5.6}, "spread_in_decades": 0.7}, {"celsius": 200, "log10_per_second": {"r²SCAN+rVV10": -1.3, "HSE06-D3(BJ)": -1.6, "rev-vdW-DF2": -1.1, "RPBE": -1.7}, "spread_in_decades": 0.5}, {"celsius": 300, "log10_per_second": {"r²SCAN+rVV10": 1.2, "HSE06-D3(BJ)": 1.0, "rev-vdW-DF2": 1.4, "RPBE": 0.9}, "spread_in_decades": 0.4}, {"celsius": 400, "log10_per_second": {"r²SCAN+rVV10": 3.0, "HSE06-D3(BJ)": 2.8, "rev-vdW-DF2": 3.2, "RPBE": 2.8}, "spread_in_decades": 0.4}]}, {"of": "Backwards from the path's end over the saddle. The molecule can desorb instead, so this doesn't rank gases by how readily they react.", "rates": [{"celsius": 100, "log10_per_second": {"r²SCAN+rVV10": 11.6, "HSE06-D3(BJ)": 11.5, "rev-vdW-DF2": 11.2, "RPBE": null}, "spread_in_decades": 0.4}, {"celsius": 200, "log10_per_second": {"r²SCAN+rVV10": 11.7, "HSE06-D3(BJ)": 11.7, "rev-vdW-DF2": 11.4, "RPBE": null}, "spread_in_decades": 0.3}, {"celsius": 300, "log10_per_second": {"r²SCAN+rVV10": 11.8, "HSE06-D3(BJ)": 11.8, "rev-vdW-DF2": 11.5, "RPBE": null}, "spread_in_decades": 0.3}, {"celsius": 400, "log10_per_second": {"r²SCAN+rVV10": 11.9, "HSE06-D3(BJ)": 11.8, "rev-vdW-DF2": 11.6, "RPBE": null}, "spread_in_decades": 0.3}]}]}, "notes": ["HSE06-D3(BJ)'s exact exchange is on VASP's coarser grid (PRECFOCK = Fast). "], "states": {"about": "All of these are r²SCAN+rVV10's, unless a key names another method. An atom's number is its place in the cell, and a bonded neighbour is any atom within about 1.3 times the sum of the covalent radii, which at a saddle can be a mere contact. Energies count from the surface before the step, with any arriving gas far away. An imaginary wavenumber is from DFT's curvature along a direction that the optimiser's model gave, so its size is roughly a lower limit. Stiff vibrations are the harmonic ones above 1300 cm⁻¹, of the atoms around the reacting bonds alone. A slab's gap and edges are those of the whole thin slab at its k-points, surface states and underside included, so they aren't the material's own. Where a molecule has no bound empty level, its LUMO is a state of its box. The dipole is the whole cell's, and is positive where its positive end is on top. Bader's charges are from VASP's smooth valence density, in basins that critic2 found, and in tests lay up to 0.23 e from those of our DFT code (about 6% of Si's, and 10% of H's). ", "in_order": [{"state": "the surface before the step", "is": "a minimum", "lengths_Å": {"H109–Cl115": 2.25, "O105–H109": 0.97, "Zr112–Cl115": 2.41}, "stiff_vibrations_per_cm": [3560, 3625], "bonded_neighbours_Å": {"O105": "H109 0.97, Si82 1.62", "H109": "O105 0.97", "Zr112": "O98 1.93, O104 2.39, Cl113 2.35, Cl114 2.38, Cl115 2.41", "Cl115": "Zr112 2.41"}, "bader_charges_e": {"O105": -1.47, "H109": 0.65, "Zr112": 2.49, "Cl115": -0.64}, "gap_eV": {"r²SCAN+rVV10": 4.81, "HSE06-D3(BJ)": 5.75}, "band_edges_from_the_vacuum_eV": {"r²SCAN+rVV10": {"highest_filled": -8.28, "lowest_empty": -3.47}, "HSE06-D3(BJ)": {"highest_filled": -8.9, "lowest_empty": -3.15}}, "dipole_e_Å": -0.46}, {"state": "the arriving gas", "is": "a molecule of N₂H₄", "lengths_Å": {"N116–H118": 1.02}, "stiff_vibrations_per_cm": [1328, 1666, 1680, 3418, 3430, 3524, 3530], "bonded_neighbours_Å": {"N116": "H119 1.01, H118 1.02, N117 1.43", "H118": "N116 1.02"}, "bader_charges_e": {"N116": -0.81, "H118": 0.4}, "homo_lumo_gap_eV": {"r²SCAN+rVV10": 5.76, "HSE06-D3(BJ)": 6.31}}, {"state": "the adsorbed complex", "is": "a minimum off the path, the lowest that was found with the gas whole, which may lie at another site", "energy_eV": -1.45, "lengths_Å": {"N116–H118": 1.02, "N116–Zr112": 2.49, "N117–H108": 1.59}, "bonded_neighbours_Å": {"H108": "O104 1.03", "Zr112": "O98 1.94, O104 2.29, Cl113 2.37, Cl115 2.47, Cl114 2.48, N116 2.49", "N116": "H119 1.02, H118 1.02, N117 1.44, Zr112 2.49", "N117": "H121 1.02, H120 1.02, N116 1.44", "H118": "N116 1.02"}, "bader_charges_e": {"H108": 0.65, "Zr112": 2.53, "N116": -0.9, "N117": -0.86, "H118": 0.46, "sum over the atoms from the gas": 0.15}, "gap_eV": {"r²SCAN+rVV10": 4.53, "HSE06-D3(BJ)": 5.48}, "dipole_e_Å": 0.35}, {"state": "the path's start", "is": "a minimum", "energy_eV": -1.3, "lengths_Å": {"Zr112–N116": 2.28, "H118–O105": 2.25, "H109–Cl115": 2.09, "N116–H118": 1.02, "O105–H109": 0.98, "Zr112–Cl115": 2.48}, "other_bonds_since_the_reactants": "Zr112–N117 formed"}, {"state": "the saddle", "is": "a saddle", "energy_eV": 0.06, "lengths_Å": {"Zr112–N116": 2.1, "H118–O105": 0.97, "H109–Cl115": 1.4, "N116–H118": 2.53, "O105–H109": 1.41, "Zr112–Cl115": 2.8}, "angles_deg": {"H118–N116–Zr112": 101, "Cl115–Zr112–N116": 75, "N116–H118–O105": 119, "H109–O105–H118": 107, "O105–H109–Cl115": 174, "Zr112–Cl115–H109": 92}, "stiff_vibrations_per_cm": [1369, 1562, 1626, 3441, 3483, 3541, 3668, 3746], "bonded_neighbours_Å": {"O105": "H118 0.97, Si82 1.66", "H109": "Cl115 1.40", "Zr112": "O98 2.01, O104 2.39, N116 2.10, N117 2.23, Cl113 2.45, Cl114 2.52, Cl115 2.80", "Cl115": "H109 1.40, Zr112 2.80", "N116": "H119 1.02, N117 1.43, Zr112 2.10", "H118": "O105 0.97"}, "bader_charges_e": {"O105": -1.44, "H109": 0.49, "Zr112": 2.47, "Cl115": -0.51, "N116": -0.88, "H118": 0.71}, "gap_eV": {"r²SCAN+rVV10": 4.14, "HSE06-D3(BJ)": 5.17}, "dipole_e_Å": -0.02, "other_bonds_since_the_reactants": "Zr112–N117 formed"}, {"state": "the path's end", "is": "a minimum", "energy_eV": 0.02, "lengths_Å": {"Zr112–N116": 2.06, "H118–O105": 0.97, "H109–Cl115": 1.4, "N116–H118": 3.51, "O105–H109": 1.42, "Zr112–Cl115": 2.79}, "stiff_vibrations_per_cm": [1337, 1604, 1635, 3424, 3505, 3524, 3672, 3679], "bonded_neighbours_Å": {"O105": "H118 0.97, Si82 1.66", "H109": "Cl115 1.40", "Zr112": "O98 2.01, O104 2.42, N116 2.06, N117 2.24, Cl113 2.48, Cl114 2.51, Cl115 2.79", "Cl115": "H109 1.40, Zr112 2.79", "N116": "H119 1.01, N117 1.42, Zr112 2.06", "H118": "O105 0.97"}, "bader_charges_e": {"O105": -1.45, "H109": 0.49, "Zr112": 2.47, "Cl115": -0.51, "N116": -0.86, "H118": 0.71}, "gap_eV": {"r²SCAN+rVV10": 4.21, "HSE06-D3(BJ)": 5.25}, "dipole_e_Å": 0.15, "other_bonds_since_the_reactants": "Zr112–N117 formed"}, {"state": "the surface after the step", "is": "a minimum", "lengths_Å": {"Zr112–N116": 2.08, "H118–O105": 0.97, "N116–H118": 2.3}, "stiff_vibrations_per_cm": [1358, 1630, 3431, 3486, 3526, 3641, 3731], "bonded_neighbours_Å": {"O105": "H118 0.97, Si82 1.62", "Zr112": "O98 1.97, O104 2.36, N116 2.08, N117 2.23, Cl114 2.45, Cl113 2.48", "N116": "H119 1.02, N117 1.43, Zr112 2.08", "H118": "O105 0.97"}, "bader_charges_e": {"O105": -1.49, "Zr112": 2.48, "N116": -0.87, "H118": 0.69}, "gap_eV": {"r²SCAN+rVV10": 4.22, "HSE06-D3(BJ)": 5.26}, "band_edges_from_the_vacuum_eV": {"r²SCAN+rVV10": {"highest_filled": -6.35, "lowest_empty": -2.13}, "HSE06-D3(BJ)": {"highest_filled": -7.04, "lowest_empty": -1.78}}, "dipole_e_Å": 0.28, "other_bonds_since_the_reactants": "Zr112–N117 formed"}, {"state": "the leaving gas", "is": "a molecule of HCl", "lengths_Å": {"H109–Cl115": 1.28}, "stiff_vibrations_per_cm": [2974], "bonded_neighbours_Å": {"H109": "Cl115 1.28", "Cl115": "H109 1.28"}, "bader_charges_e": {"H109": 0.29, "Cl115": -0.29}, "homo_lumo_gap_eV": {"r²SCAN+rVV10": 7.8, "HSE06-D3(BJ)": 8.31}}]}, "structures": {"about": "Positions in Å of the reacting groups and the atoms that hold them, with the vacuum along +z. The slab is periodic in its plane, so two bonded atoms may be printed a cell apart. The minima and saddles are r²SCAN+rVV10's.", "the path's start": "Si82 3.38 2.77 12.81; O98 3.69 -1.35 13.74; O104 6.70 -1.37 14.13; O105 3.14 2.18 14.30; H109 3.98 1.95 14.76; Zr112 4.72 -1.17 15.45; Cl113 4.84 -1.08 17.90; Cl114 5.11 -3.62 15.63; Cl115 5.75 1.09 15.44; N116 2.76 -0.10 15.91; N117 2.51 -1.51 16.11; H118 2.23 0.31 15.14; H119 2.63 0.43 16.77; H120 1.79 -1.84 15.47; H121 2.29 -1.71 17.08", "the saddle": "Si82 3.37 2.78 12.74; O98 3.71 -1.32 13.73; O104 6.74 -1.17 14.17; O105 3.25 2.18 14.28; H109 4.47 1.85 14.90; Zr112 4.73 -1.25 15.46; Cl113 6.29 -1.38 17.35; Cl114 4.80 -3.77 15.39; Cl115 5.66 1.38 15.48; N116 3.20 -0.14 16.36; N117 2.87 -1.50 16.66; H118 2.61 1.48 14.52; H119 3.34 0.38 17.22; H120 1.98 -1.79 16.28; H121 2.98 -1.79 17.63", "the path's end": "Si82 3.35 2.83 12.71; O98 3.70 -1.39 13.82; O104 6.73 -1.13 14.18; O105 3.10 2.20 14.22; H109 4.21 1.72 14.95; Zr112 4.75 -1.43 15.53; Cl113 6.61 -1.49 17.16; Cl114 4.90 -3.93 15.33; Cl115 5.38 1.28 15.58; N116 3.33 -0.57 16.74; N117 3.19 -1.94 17.05; H118 2.24 1.79 14.39; H119 3.41 0.02 17.57; H120 2.27 -2.33 16.86; H121 3.55 -2.25 17.94"}, "notes_on_the_results": {"doubts": ["Another proposed path, which might be lower, came to nothing in DFT. The path has a hump, at which no saddle was found.", "At the saddle none of the step's own bonds is clearly forming or breaking: each is either well beyond a bond's length or little changed by the unstable mode, in which H108 moves most. So it's either a very loose saddle or that of another motion on the way, such as a group's turning. Values that rest on it are this path's, and a better path may lie lower."]}, "run_times": ["search for the lowest product with the learned potential PET-MAD and D3(BJ), 2 runs (117 to 121 atoms): 560 to 646 s each on 16 vCPUs (AMD EPYC, AMD EPYC 9755).", "first guesses at the step's saddles with the learned potential PET-MAD and D3(BJ), 2 runs (117 to 121 atoms): 393 to 455 s each on 16 vCPUs (AMD EPYC).", "relaxations with a learned potential, and not DFT, 3 runs (115 to 121 atoms): 38 to 54 s each on one shared H100.", "checks of the proposed structures with the learned potential PET-MAD and D3(BJ), 3 runs (117 to 121 atoms): 44 to 1,898 s each on 8 vCPUs (AMD EPYC, AMD EPYC 9755, Intel Xeon).", "r²SCAN+rVV10 relaxation in VASP, with the learned potential PET-MAD choosing the steps, 10 runs (112 to 121 atoms): 310 to 662 s each on 32 vCPUs (AMD EPYC, Intel Xeon).", "r²SCAN+rVV10 single point in VASP, after a rough start in RPBE, 19 runs (112 to 121 atoms): 274 to 977 s each on 32 vCPUs (AMD EPYC, Intel Xeon).", "r²SCAN+rVV10 relaxation of a molecule in VASP, with the learned potential PET-MAD choosing the steps, 2 runs (5 to 6 atoms): 188 to 318 s each on 8 vCPUs (AMD EPYC, Intel Xeon).", "r²SCAN+rVV10 single point of a molecule in VASP, after a rough start in RPBE, 3 runs (2 to 6 atoms): 118 to 165 s each on 8 vCPUs (AMD EPYC).", "search for the step's paths with the learned potential PET-MAD and D3(BJ) (121 atoms): 6,302 s on 16 vCPUs (AMD EPYC).", "searches for saddles and their ends with a learned potential, and not DFT, 3 runs (121 atoms): 50 to 351 s each on one shared H100.", "turning groups about their bonds, with no energies: 2 s on 4 vCPUs (AMD EPYC).", "r²SCAN+rVV10 search for saddles and their ends in VASP, with the learned potential PET-MAD choosing the steps (121 atoms): 53,209 s on 32 vCPUs (AMD EPYC).", "r²SCAN+rVV10 relaxation in VASP, by a preconditioned L-BFGS, 6 runs (115 to 119 atoms): 1,356 to 3,657 s each on 32 vCPUs (AMD EPYC).", "r²SCAN+rVV10 relaxation of a molecule in VASP, by a preconditioned L-BFGS (2 atoms): 53 s on 8 vCPUs (AMD EPYC).", "rev-vdW-DF2 single point in VASP, after a rough start in RPBE, 6 runs (115 to 121 atoms): 332 to 974 s each on 16 vCPUs (AMD EPYC, Intel Xeon).", "RPBE single point in VASP, after a rough start in RPBE, 6 runs (115 to 121 atoms): 257 to 600 s each on 16 vCPUs (AMD EPYC, Intel Xeon).", "HSE06-D3(BJ) single point in VASP, after a rough start in RPBE, 6 runs (115 to 121 atoms): 509 to 2,198 s each on 32 vCPUs (AMD EPYC, Intel Xeon).", "rev-vdW-DF2 single point of a molecule in VASP, after a rough start in RPBE, 2 runs (2 to 6 atoms): 43 to 102 s each on 8 vCPUs (AMD EPYC, Intel Xeon).", "RPBE single point of a molecule in VASP, after a rough start in RPBE, 2 runs (2 to 6 atoms): 24 to 69 s each on 8 vCPUs (AMD EPYC, Intel Xeon).", "HSE06-D3(BJ) single point of a molecule in VASP, after a rough start in RPBE, 2 runs (2 to 6 atoms): 35 to 87 s each on 8 vCPUs (AMD EPYC, Intel Xeon).", "r²SCAN+rVV10 force constants by finite differences in VASP, 5 runs (115 to 121 atoms): 4,563 to 14,678 s each on 32 vCPUs (AMD EPYC, Intel Xeon).", "r²SCAN+rVV10 force constants by finite differences in VASP, 2 runs (2 to 6 atoms): 401 to 969 s each on 8 vCPUs (AMD EPYC, Intel Xeon)."]}